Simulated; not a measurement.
{"formula": "TaS4", "space_group": "C2/c", "property": "large polarons", "method": {"name": "r²SCAN+rVV10, by Fröhlich's model and Feynman's solution of it, from the band masses, the Born charges and the vibrations at Γ, with the response to a field in r²SCAN", "program": "dft", "known_error": "In our tests on six simple semiconductors and halides, the electrons' coupling lay within 20% of the value that follows from measurements in five (listed by Devreese, arXiv:cond-mat/0004497) and was half of it in CuCl (whose measured phonon we took from memory), and holes, edges of d or f bands and compounds of Pb, Bi or Po weren't tested."}, "notes": ["Spin–orbit coupling is left out. Where an edge is made of the levels of Ta, other than s levels, it can change that carrier's mass severalfold, and the other values change with the mass.", "Masses are in electron masses, at the polar phonons' energy from each band edge, and α is the Fröhlich coupling. The model leaves out short-range forces, which can trap a carrier whatever its α.", "Here k is in the reciprocal vectors of the cell that is given."], "caution": "Some of these results are doubtful; see the notes after them.", "structure": {"cell": {"a": 13.275, "b": 10.452, "c": 7.011, "beta": 113.38}, "sites": [["Ta", "8f", 0.1327, 0.2486, 0.3824], ["S", "8f", 0.0094, 0.3474, 0.0191], ["S", "8f", 0.0291, 0.1504, 0.037], ["S", "8f", 0.228, 0.1907, 0.7578], ["S", "8f", 0.2476, 0.0594, 0.5538]], "relaxed_in": "r²SCAN+rVV10", "starting_structure": "a guess, made by putting other elements into another crystal's structure, and relaxing or resizing it with learned potentials"}, "values": {"electron_frohlich_coupling": 0.153, "electron_polaron_binding_meV": 4.5, "electron_polaron_mass_m_e": 0.61, "hole_frohlich_coupling": null, "hole_polaron_binding_meV": null, "hole_polaron_mass_m_e": null, "mean_longitudinal_polar_phonon_meV": 29}, "ground_state": {"method": "r²SCAN+rVV10", "program": "dft", "energy_above_hull_meV_per_atom": 67, "magnetic_order": "none"}, "notes_on_the_results": {"notes": ["ε∞ is 7.27 and ε₀ is 7.72, and 1/ε∞ − 1/ε₀, as a mean over directions, is 0.00724. The longitudinal polar modes that screen most lie between 11 and 40 meV. One mean stands for them only roughly.", "Electrons, at the zone-boundary point k = (1, 0, 0): the conductivity mass is 0.59, and α uses ⟨√m⟩² = 0.85. Summed over the polar modes, α is 0.15, and with a mean phonon of 30 meV the length √(ħ/2mω) is 12.3 Å. The polaron is bound by 4.5 meV, and its mass is 0.61. With the band's anisotropy, the coupling is taken to add to the polaron's mass as α = 0.21 would in a round band. By direction and band, the masses run from about 0.24 to 3.5 or more, so one mass stands for them only roughly.", "Holes, at the zone-boundary point k = (0.5, 0.5, −0.5): the conductivity mass is 0.65, and α uses ⟨√m⟩² = 0.90. Summed over the polar modes, α is 0.15, and with a mean phonon of 29 meV the length √(ħ/2mω) is 12.1 Å. The polaron is bound by 4.2 meV, and its mass is 0.67. With the band's anisotropy, the coupling is taken to add to the polaron's mass as α = 0.22 would in a round band. By direction and band, the masses run from about 0.28 to 4.6 or more, so one mass stands for them only roughly. None of these numbers for the holes counts as a value, since in r²SCAN+rVV10 another valley at a point near k = (0.29, 0.02, −0.31), or a flat stretch of the band, lies within 0.05 eV of their edge, and the model leaves that out.", "With so narrow a calculated gap, ε∞ and a light band's mass can be far off, and the polarons' values with them.", "The remaining notes are on the crystal's structure and ground state.", "Learned potentials relaxed some other structures of this formula and put them higher, and DFT didn't calculate them, so one may still be lower.", "At its size, the gap in r²SCAN+rVV10 is typically 20 to 40% too narrow, by our tests, and can be under half the real one."]}, "run_times": {"this_property": ["r²SCAN+rVV10 finite-difference Γ-point phonons with their ground state (20 atoms, 96 k-points): 5.8 min on 16 vCPUs (AMD EPYC).", "r²SCAN DFPT permittivity and Born charges with their ground state (20 atoms, 96 k-points, further k-points of its own for the field's response): 2.5 min on 16 vCPUs (AMD EPYC).", "r²SCAN+rVV10 single point with band energies, 4 runs (20 atoms, 60 k-points): from 8 s (bands at 5 k-points) to 24 s (bands at 189 k-points) on 16 vCPUs (AMD EPYC), summing to 58 s.", "Together these used 2.5 vCPU-hours."]}}